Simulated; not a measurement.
{"formula": "Ag2CrF6", "space_group": "P-1", "property": "Bader charges", "method": {"name": "r²SCAN+U (U = 1 eV on Cr), with Bader's analysis of the density", "program": "our DFT code", "known_error": "In our tests on over 100 crystals, our DFT code's and VASP's mean charges of an element differed by 0.01 e in the median, and by about 0.3 e at most, in perchlorates, where our DFT code's match a calculation with all the electrons."}, "notes": ["A Bader charge is not an oxidation state: in a salt it's usually smaller, and in an alloy it also counts how the atoms share the space.", "Our own script averages the atoms' charges, and gives any maximum of the density on a bond between two like atoms of a non-metal or metalloid to those atoms.", "Electrons between the atoms, as in an electride, count as an atom's unless the density has a maximum there.", "The remaining notes are on the crystal's structure and ground state.", "r²SCAN+U can choose the wrong magnetic order, or give one to a crystal that really has none.", "With a U, an order of the d orbitals can distort a crystal far more than it really does."], "caution": "The crystal's structure or ground state is in some doubt; see the notes after the results.", "values": {"mean_charges_e": {"Ag": 0.9, "Cr": 2.26, "F": -0.68}, "mean_basin_volumes_Å3": {"Ag": 18.0, "Cr": 6.6, "F": 13.1}}, "structure": {"cell": {"a": 4.797, "b": 4.957, "c": 5.663, "alpha": 108.83, "beta": 105.2, "gamma": 94.33}, "sites": [["Ag", "2i", 0.3634, 0.3655, 0.6413], ["Cr", "1a", 0, 0, 0], ["F", "2i", 0.1062, 0.7606, 0.7243], ["F", "2i", 0.2471, 0.3113, 0.0097], ["F", "2i", 0.2963, 0.9447, 0.2527]], "relaxed_in": "r²SCAN+U (U = 1 eV on Cr)", "starting_structure": "a calculated one, made by putting other elements into a structure from the Materials Project or the Crystallography Open Database and relaxing it with the learned potential PET-OMat"}, "ground_state": {"method": "r²SCAN+U", "program": "our DFT code", "energy_above_hull_meV_per_atom": 19, "magnetic_order": "ferromagnetic", "kind_of_order_is_decided_in_this_method": false}, "notes_on_the_results": {"notes": ["The remaining notes are on the crystal's structure and ground state.", "The crystal's relaxation began in space group P-31m with 9 atoms in the primitive cell, and didn't keep that symmetry.", "The magnetic order is undecided, since the lowest states are too close to rank with confidence.", "The crystal comes out as a metal with its U, which suits insulators: a U favours moments, and an order of charges or orbitals that would open a gap can be missed."]}, "run_times": {"this_property": ["Our DFT code, r²SCAN+U single point with Bader charges (18 atoms, 440 k-points, spin-polarised): 3.3 min on 16 vCPUs (AMD EPYC)."]}}